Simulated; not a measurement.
{"material": "amorphous Be₀.₆Nb₀.₄O₁.₆ on GaN", "family": "amorphous insulators on GaN and silicon carbide", "design": {"channel": "GaN", "host": "Be", "guest": "Nb", "share": 0.4, "nitrogen": 0}, "what": "one periodic stack of amorphous Be₀.₆Nb₀.₄O₁.₆ and GaN(0001), with two interfaces", "formula": "Be30Ga120Nb20H18N120O89", "method": "Quenched from the melt with the learned potential PET-MAD, and partly relaxed in r²SCAN with the channel's inner planes held. The barriers use this stack's line-up, HSE06 edges for the channel, and dielectric-dependent PBE0 edges for the vibrating glass. The channel is two mirrored halves, whose backs are capped with hydrogen and face each other across a gap.", "check_against_measurements": {"summary": "Barriers for holes were compared with 18 photoemission values from three groups, mostly of simple oxides on GaN. A change of insulator within one group's values was 0.63 eV off, against 1.03 eV for predicting no change, but among the metal oxides alone it was hardly better than predicting no change. Barriers for electrons failed the same check (1.6 eV off, no better than no change), and oxynitrides, the interface's own dipole and the other properties are unchecked.", "properties": {"barrier for holes": {"bar": "missed, with an error in a change of 0.63 eV, where 0.5 was allowed and predicting no change gives 1.03", "least_change_taken_as_resolved": "0.65 eV"}}, "failed": {"barrier for electrons": "an error in a change of 1.63 eV, against a bar of 0.50 and 1.60 for predicting no change"}}, "known_limit": "Against 12 measured cases on GaN and SiC, ten of this method's conduction edges were within about 0.8 eV, as often high as low. MgO's was about 3 eV too low, and that of an oxide of Al and Ti 1.5 eV too high. So a change in the barrier for electrons between insulators was no better than predicting none.", "caveats": ["By our own rule, a cell is partly crystallised if its cations' strongest Bragg peak is over half a perfect crystal's. Glassy ones have 0.15 to 0.4 of it, and some lie between.", "The hybrid's gaps of these glasses can miss those of real films by about 2 eV either way. Silica's is 9.9 eV against a measured 8.9 (Afanas'ev and Stesmans, 2000), and MgO's barriers on GaN are 2.3 eV for holes and 0.1 for electrons, against a measured 1.2 and 2.8 (Supardan and colleagues, 2019)."], "quench_ps": 13.8, "partly_crystallised": false, "strongest_bragg_peak_of_the_cations": 0.186, "barriers_ev": {"electrons": 1.515, "holes": 1.222}, "r2scan_gap_at_one_k_point_ev": 2.025, "largest_force_left_ev_angstrom": 0.093, "structure_from_learned_potential": {"lattice_angstrom": [[9.567, 5.524, 0.0], [-9.567, 5.524, 0.0], [0.0, 0.0, 47.544]], "sites_fractional": [["Ga", 0.002, 0.5001, 0.5904], ["Ga", 0.1596, 0.8258, 0.5879], ["Ga", 0.0027, 0.0006, 0.5895], ["Ga", 0.166, 0.3365, 0.5885], ["Ga", 0.3315, 0.6674, 0.5883], ["Ga", 0.3335, 0.1704, 0.5934], ["Ga", 0.506, 0.5015, 0.5909], ["Ga", 0.6648, 0.8347, 0.5899], ["Ga", 0.4994, 0.0005, 0.5836], ["Ga", 0.6793, 0.3415, 0.592], ["Ga", 0.8298, 0.6628, 0.5897], ["Ga", 0.8315, 0.16, 0.5947], ["N", 0.1655, 0.6629, 0.5749], ["N", 0.3304, 0.0014, 0.5783], ["N", 0.171, 0.1703, 0.5768], ["N", 0.3363, 0.5023, 0.5764], ["N", 0.4989, 0.8342, 0.575], ["N", 0.5054, 0.3313, 0.5788], ["N", 0.6631, 0.6691, 0.5762], ["N", 0.8343, 0.9986, 0.5771], ["N", 0.6685, 0.1663, 0.5775], ["N", 0.839, 0.5003, 0.5754], ["N", 0.9953, 0.8309, 0.5756], ["N", 0.994, 0.3282, 0.5777], ["Ga", 0.1658, 0.6652, 0.5348], ["Ga", 0.3316, 0.0008, 0.5354], ["Ga", 0.1674, 0.167, 0.5358], ["Ga", 0.3342, 0.5002, 0.5355], ["Ga", 0.5002, 0.8321, 0.5343], ["Ga", 0.5012, 0.3329, 0.5368], ["Ga", 0.666, 0.6668, 0.5356], ["Ga", 0.8336, 0.0003, 0.5362], ["Ga", 0.6696, 0.1688, 0.5358], ["Ga", 0.8344, 0.5002, 0.5353], ["Ga", 0.9981, 0.8325, 0.5352], ["Ga", 0.9982, 0.3323, 0.5363], ["N", 0.0, 0.5, 0.5221], ["N", 0.1667, 0.8333, 0.5221], ["N", 0.0, 0.0, 0.5221], ["N", 0.1667, 0.3333, 0.5221], ["N", 0.3333, 0.6667, 0.5221], ["N", 0.3333, 0.1667, 0.5221], ["N", 0.5, 0.5, 0.5221], ["N", 0.6667, 0.8333, 0.5221], ["N", 0.5, 0.0, 0.5221], ["N", 0.6667, 0.3333, 0.5221], ["N", 0.8333, 0.6667, 0.5221], ["N", 0.8333, 0.1667, 0.5221], ["Ga", 0.0, 0.5, 0.4809], ["Ga", 0.1667, 0.8333, 0.4809], ["Ga", 0.0, 0.0, 0.4809], ["Ga", 0.1667, 0.3333, 0.4809], ["Ga", 0.3333, 0.6667, 0.4809], ["Ga", 0.3333, 0.1667, 0.4809], ["Ga", 0.5, 0.5, 0.4809], ["Ga", 0.6667, 0.8333, 0.4809], ["Ga", 0.5, 0.0, 0.4809], ["Ga", 0.6667, 0.3333, 0.4809], ["Ga", 0.8333, 0.6667, 0.4809], ["Ga", 0.8333, 0.1667, 0.4809], ["N", 0.1667, 0.6667, 0.4674], ["N", 0.3333, 1.0, 0.4674], ["N", 0.1667, 0.1667, 0.4674], ["N", 0.3333, 0.5, 0.4674], ["N", 0.5, 0.8333, 0.4674], ["N", 0.5, 0.3333, 0.4674], ["N", 0.6667, 0.6667, 0.4674], ["N", 0.8333, 1.0, 0.4674], ["N", 0.6667, 0.1667, 0.4674], ["N", 0.8333, 0.5, 0.4674], ["N", 0.0, 0.8333, 0.4674], ["N", 1.0, 0.3333, 0.4674], ["Ga", 0.1667, 0.6667, 0.4263], ["Ga", 0.3333, 1.0, 0.4263], ["Ga", 0.1667, 0.1667, 0.4263], ["Ga", 0.3333, 0.5, 0.4263], ["Ga", 0.5, 0.8333, 0.4263], ["Ga", 0.5, 0.3333, 0.4263], ["Ga", 0.6667, 0.6667, 0.4263], ["Ga", 0.8333, 1.0, 0.4263], ["Ga", 0.6667, 0.1667, 0.4263], ["Ga", 0.8333, 0.5, 0.4263], ["Ga", 0.0, 0.8333, 0.4263], ["Ga", 1.0, 0.3333, 0.4263], ["N", 0.0, 0.5, 0.4128], ["N", 0.1667, 0.8333, 0.4128], ["N", 0.0, 0.0, 0.4128], ["N", 0.1667, 0.3333, 0.4128], ["N", 0.3333, 0.6667, 0.4128], ["N", 0.3333, 0.1667, 0.4128], ["N", 0.5, 0.5, 0.4128], ["N", 0.6667, 0.8333, 0.4128], ["N", 0.5, 0.0, 0.4128], ["N", 0.6667, 0.3333, 0.4128], ["N", 0.8333, 0.6667, 0.4128], ["N", 0.8333, 0.1667, 0.4128], ["Ga", 0.0, 0.5, 0.3716], ["Ga", 0.1667, 0.8333, 0.3716], ["Ga", 0.0, 0.0, 0.3716], ["Ga", 0.1667, 0.3333, 0.3716], ["Ga", 0.3333, 0.6667, 0.3716], ["Ga", 0.3333, 0.1667, 0.3716], ["Ga", 0.5, 0.5, 0.3716], ["Ga", 0.6667, 0.8333, 0.3716], ["Ga", 0.5, 0.0, 0.3716], ["Ga", 0.6667, 0.3333, 0.3716], ["Ga", 0.8333, 0.6667, 0.3716], ["Ga", 0.8333, 0.1667, 0.3716], ["N", 0.1667, 0.6667, 0.3582], ["N", 0.3333, 1.0, 0.3582], ["N", 0.1667, 0.1667, 0.3582], ["N", 0.3333, 0.5, 0.3582], ["N", 0.5, 0.8333, 0.3582], ["N", 0.5, 0.3333, 0.3582], ["N", 0.6667, 0.6667, 0.3582], ["N", 0.8333, 1.0, 0.3582], ["N", 0.6667, 0.1667, 0.3582], ["N", 0.8333, 0.5, 0.3582], ["N", 0.0, 0.8333, 0.3582], ["N", 1.0, 0.3333, 0.3582], ["H", 0.3333, 1.0, 0.3367], ["H", 0.1667, 0.1667, 0.3367], ["H", 0.3333, 0.5, 0.3367], ["H", 0.5, 0.8333, 0.3367], ["H", 0.6667, 0.6667, 0.3367], ["H", 0.6667, 0.1667, 0.3367], ["H", 0.8333, 0.5, 0.3367], ["H", 0.0, 0.8333, 0.3367], ["H", 1.0, 0.3333, 0.3367], ["Ga", 0.0027, 0.5075, 0.9992], ["Ga", 0.1664, 0.8433, 0.002], ["Ga", 0.9969, 0.0058, 0.0015], ["Ga", 0.1679, 0.3372, 0.9997], ["Ga", 0.3333, 0.6715, 0.0005], ["Ga", 0.333, 0.1734, 0.9993], ["Ga", 0.5015, 0.5084, 0.0002], ["Ga", 0.6634, 0.839, 0.9997], ["Ga", 0.4987, 0.004, 0.0014], ["Ga", 0.6711, 0.342, 0.0006], ["Ga", 0.8343, 0.6696, 0.0005], ["Ga", 0.8328, 0.1723, 0.0022], ["N", 0.1684, 0.6755, 0.0135], ["N", 0.334, 0.0076, 0.0136], ["N", 0.1671, 0.1706, 0.0144], ["N", 0.3335, 0.5031, 0.0135], ["N", 0.4987, 0.8375, 0.0144], ["N", 0.4997, 0.3388, 0.0125], ["N", 0.6689, 0.6745, 0.0131], ["N", 0.8297, 0.0027, 0.014], ["N", 0.6666, 0.1733, 0.0138], ["N", 0.8382, 0.5062, 0.0145], ["N", 0.9973, 0.8384, 0.0142], ["N", 0.0003, 0.34, 0.0132], ["Ga", 0.1669, 0.6674, 0.0546], ["Ga", 0.3336, 0.0013, 0.0548], ["Ga", 0.1672, 0.1674, 0.0548], ["Ga", 0.3332, 0.4999, 0.0545], ["Ga", 0.4999, 0.8335, 0.0549], ["Ga", 0.4996, 0.3338, 0.0542], ["Ga", 0.6672, 0.6679, 0.0544], ["Ga", 0.8327, 0.9996, 0.055], ["Ga", 0.6668, 0.1678, 0.0549], ["Ga", 0.8347, 0.5009, 0.0549], ["Ga", 0.9992, 0.8337, 0.055], ["Ga", 0.0007, 0.3349, 0.0545], ["N", 0.0, 0.5, 0.0681], ["N", 0.1667, 0.8333, 0.0681], ["N", 0.0, 0.0, 0.0681], ["N", 0.1667, 0.3333, 0.0681], ["N", 0.3333, 0.6667, 0.0681], ["N", 0.3333, 0.1667, 0.0681], ["N", 0.5, 0.5, 0.0681], ["N", 0.6667, 0.8333, 0.0681], ["N", 0.5, 0.0, 0.0681], ["N", 0.6667, 0.3333, 0.0681], ["N", 0.8333, 0.6667, 0.0681], ["N", 0.8333, 0.1667, 0.0681], ["Ga", 0.0, 0.5, 0.1093], ["Ga", 0.1667, 0.8333, 0.1093], ["Ga", 0.0, 0.0, 0.1093], ["Ga", 0.1667, 0.3333, 0.1093], ["Ga", 0.3333, 0.6667, 0.1093], ["Ga", 0.3333, 0.1667, 0.1093], ["Ga", 0.5, 0.5, 0.1093], ["Ga", 0.6667, 0.8333, 0.1093], ["Ga", 0.5, 0.0, 0.1093], ["Ga", 0.6667, 0.3333, 0.1093], ["Ga", 0.8333, 0.6667, 0.1093], ["Ga", 0.8333, 0.1667, 0.1093], ["N", 0.1667, 0.6667, 0.1227], ["N", 0.3333, 1.0, 0.1227], ["N", 0.1667, 0.1667, 0.1227], ["N", 0.3333, 0.5, 0.1227], ["N", 0.5, 0.8333, 0.1227], ["N", 0.5, 0.3333, 0.1227], ["N", 0.6667, 0.6667, 0.1227], ["N", 0.8333, 1.0, 0.1227], ["N", 0.6667, 0.1667, 0.1227], ["N", 0.8333, 0.5, 0.1227], ["N", 0.0, 0.8333, 0.1227], ["N", 1.0, 0.3333, 0.1227], ["Ga", 0.1667, 0.6667, 0.1639], ["Ga", 0.3333, 1.0, 0.1639], ["Ga", 0.1667, 0.1667, 0.1639], ["Ga", 0.3333, 0.5, 0.1639], ["Ga", 0.5, 0.8333, 0.1639], ["Ga", 0.5, 0.3333, 0.1639], ["Ga", 0.6667, 0.6667, 0.1639], ["Ga", 0.8333, 1.0, 0.1639], ["Ga", 0.6667, 0.1667, 0.1639], ["Ga", 0.8333, 0.5, 0.1639], ["Ga", 0.0, 0.8333, 0.1639], ["Ga", 1.0, 0.3333, 0.1639], ["N", 0.0, 0.5, 0.1773], ["N", 0.1667, 0.8333, 0.1773], ["N", 0.0, 0.0, 0.1773], ["N", 0.1667, 0.3333, 0.1773], ["N", 0.3333, 0.6667, 0.1773], ["N", 0.3333, 0.1667, 0.1773], ["N", 0.5, 0.5, 0.1773], ["N", 0.6667, 0.8333, 0.1773], ["N", 0.5, 0.0, 0.1773], ["N", 0.6667, 0.3333, 0.1773], ["N", 0.8333, 0.6667, 0.1773], ["N", 0.8333, 0.1667, 0.1773], ["Ga", 0.0, 0.5, 0.2185], ["Ga", 0.1667, 0.8333, 0.2185], ["Ga", 0.0, 0.0, 0.2185], ["Ga", 0.1667, 0.3333, 0.2185], ["Ga", 0.3333, 0.6667, 0.2185], ["Ga", 0.3333, 0.1667, 0.2185], ["Ga", 0.5, 0.5, 0.2185], ["Ga", 0.6667, 0.8333, 0.2185], ["Ga", 0.5, 0.0, 0.2185], ["Ga", 0.6667, 0.3333, 0.2185], ["Ga", 0.8333, 0.6667, 0.2185], ["Ga", 0.8333, 0.1667, 0.2185], ["N", 0.1667, 0.6667, 0.232], ["N", 0.3333, 1.0, 0.232], ["N", 0.1667, 0.1667, 0.232], ["N", 0.3333, 0.5, 0.232], ["N", 0.5, 0.8333, 0.232], ["N", 0.5, 0.3333, 0.232], ["N", 0.6667, 0.6667, 0.232], ["N", 0.8333, 1.0, 0.232], ["N", 0.6667, 0.1667, 0.232], ["N", 0.8333, 0.5, 0.232], ["N", 0.0, 0.8333, 0.232], ["N", 1.0, 0.3333, 0.232], ["H", 0.3333, 1.0, 0.2534], ["H", 0.1667, 0.1667, 0.2534], ["H", 0.3333, 0.5, 0.2534], ["H", 0.5, 0.8333, 0.2534], ["H", 0.6667, 0.6667, 0.2534], ["H", 0.6667, 0.1667, 0.2534], ["H", 0.8333, 0.5, 0.2534], ["H", 0.0, 0.8333, 0.2534], ["H", 1.0, 0.3333, 0.2534], ["O", 0.9075, 0.561, 0.7726], ["O", 0.483, 0.7625, 0.829], ["Be", 0.1471, 0.0254, 0.9574], ["O", 0.3157, 0.6874, 0.8763], ["Nb", 0.3116, 0.3176, 0.8717], ["Be", 0.1682, 0.2151, 0.7528], ["O", 0.9163, 0.4681, 0.8373], ["O", 0.7902, 0.93, 0.6748], ["O", 0.4767, 0.7698, 0.6732], ["O", 0.4096, 0.9258, 0.8005], ["Be", 0.7978, 0.6321, 0.6528], ["Be", 0.8081, 0.6306, 0.8907], ["Be", 0.1493, 0.0818, 0.6493], ["O", 0.3584, 0.4947, 0.6791], ["O", 0.8473, 0.6603, 0.9614], ["Be", 0.3356, 0.0744, 0.6604], ["O", 0.9513, 0.7101, 0.9093], ["Nb", 0.6169, 0.2728, 0.8907], ["Nb", 0.0054, 0.6575, 0.8398], ["Be", 0.2247, 0.1456, 0.7], ["O", 0.9268, 0.7839, 0.6592], ["Nb", 0.5285, 0.0933, 0.8195], ["O", 0.1907, 0.712, 0.9235], ["Be", 0.0397, 0.8707, 0.7884], ["Be", 0.0311, 0.1085, 0.8493], ["Be", 0.2032, 0.7046, 0.8922], ["O", 0.3795, 0.7653, 0.7273], ["Nb", 0.9371, 0.2624, 0.721], ["O", 0.4581, 0.4623, 0.6281], ["O", 0.184, 0.7206, 0.818], ["O", 0.0966, 0.3001, 0.7385], ["O", 0.1632, 0.1045, 0.7297], ["Nb", 0.0268, 0.7041, 0.9419], ["Be", 0.7754, 0.339, 0.8317], ["O", 0.7529, 0.016, 0.908], ["O", 0.8249, 0.0728, 0.7213], ["O", 0.4318, 0.9797, 0.8533], ["O", 0.1739, 0.9659, 0.665], ["Be", 0.3514, 0.2471, 0.9339], ["O", 0.4407, 0.2485, 0.8766], ["O", 0.9664, 0.3395, 0.6837], ["O", 0.8726, 0.0444, 0.8544], ["O", 0.1694, 0.1927, 0.6736], ["Nb", 0.6627, 0.0248, 0.9418], ["O", 0.1269, 0.7398, 0.8695], ["O", 0.0095, 0.2149, 0.9214], ["Nb", 0.5523, 0.2061, 0.706], ["Nb", 0.046, 0.7535, 0.6908], ["Be", 0.046, 0.9478, 0.7343], ["O", 0.0387, 0.9919, 0.6266], ["O", 0.6481, 0.2498, 0.8509], ["O", 0.5932, 0.3102, 0.7391], ["O", 0.8263, 0.1407, 0.9626], ["O", 0.7558, 0.8043, 0.8163], ["Nb", 0.2369, 0.1467, 0.8066], ["Be", 0.2148, 0.597, 0.9408], ["O", 0.104, 0.1398, 0.7826], ["Be", 0.4782, 0.7731, 0.64], ["O", 0.3299, 0.3248, 0.7663], ["Nb", 0.542, 0.6375, 0.6916], ["O", 0.1705, 0.3498, 0.6276], ["O", 0.9911, 0.6509, 0.7221], ["O", 0.3977, 0.5004, 0.8783], ["O", 0.624, 0.7946, 0.7191], ["Be", 0.26, 0.7871, 0.7382], ["O", 0.3836, 0.1838, 0.6895], ["O", 0.6738, 0.0412, 0.8205], ["O", 0.759, 0.5882, 0.6229], ["O", 0.5176, 0.0186, 0.963], ["O", 0.654, 0.8011, 0.8717], ["Nb", 0.3033, 0.3576, 0.6508], ["O", 0.6701, 0.6235, 0.6723], ["O", 0.0122, 0.0315, 0.9624], ["O", 0.8403, 0.286, 0.8851], ["O", 0.1178, 0.0535, 0.8371], ["O", 0.9944, 0.8397, 0.7582], ["O", 0.5081, 0.3288, 0.9257], ["O", 0.5218, 0.0291, 0.7126], ["O", 0.2969, 0.1516, 0.9605], ["O", 0.2587, 0.271, 0.914], ["Be", 0.4881, 0.6999, 0.9483], ["O", 0.8273, 0.122, 0.6318], ["O", 0.1371, 0.8768, 0.9626], ["Be", 0.2467, 0.8472, 0.7907], ["O", 0.6294, 0.8472, 0.9604], ["O", 0.6294, 0.8483, 0.6279], ["O", 0.8366, 0.3221, 0.7433], ["O", 0.9736, 0.8768, 0.7055], ["O", 0.2328, 0.8672, 0.7126], ["O", 0.0984, 0.2402, 0.8686], ["O", 0.1939, 0.7175, 0.6715], ["Be", 0.8952, 0.879, 0.6786], ["Nb", 0.3459, 0.7908, 0.8421], ["Nb", 0.4919, 0.4884, 0.76], ["O", 0.04, 0.552, 0.961], ["O", 0.3436, 0.6616, 0.9626], ["Nb", 0.6501, 0.4996, 0.9394], ["O", 0.6995, 0.2877, 0.6824], ["O", 0.7188, 0.2883, 0.8009], ["O", 0.7423, 0.4576, 0.9015], ["Nb", 0.8781, 0.3989, 0.6558], ["O", 0.4376, 0.1835, 0.8055], ["O", 0.4794, 0.647, 0.7649], ["Be", 0.4968, 0.7512, 0.7413], ["O", 0.3319, 0.7062, 0.6262], ["O", 0.1778, 0.7558, 0.7642], ["O", 0.2232, 0.4968, 0.9189], ["O", 0.8897, 0.5592, 0.6707], ["Nb", 0.9066, 0.1709, 0.8884], ["O", 0.4899, 0.7009, 0.9165], ["O", 0.842, 0.6657, 0.8574], ["Be", 0.6151, 0.7195, 0.8995], ["Be", 0.7582, 0.9774, 0.6452], ["Be", 0.742, 0.9361, 0.7054], ["Be", 0.0638, 0.8704, 0.6398], ["Nb", 0.7501, 0.3992, 0.7685], ["O", 0.3143, 0.3138, 0.8318], ["O", 0.5236, 0.5107, 0.7209], ["O", 0.1255, 0.785, 0.6249], ["Nb", 0.3775, 0.861, 0.6886], ["O", 0.7486, 0.3274, 0.6269], ["O", 0.4247, 0.9973, 0.6612], ["O", 0.1366, 0.3106, 0.9625], ["O", 0.6947, 0.3925, 0.9637], ["O", 0.9612, 0.7613, 0.8128], ["Be", 0.3551, 0.5913, 0.8991], ["O", 0.6959, 0.6464, 0.9098], ["O", 0.6024, 0.1355, 0.9149], ["Nb", 0.6878, 0.8901, 0.8382], ["O", 0.6398, 0.491, 0.7794], ["O", 0.3168, 0.1753, 0.6338], ["O", 0.5349, 0.5488, 0.961], ["Be", 0.0174, 0.7046, 0.755], ["Be", 0.0035, 0.1681, 0.9526], ["Be", 0.1769, 0.6817, 0.638], ["O", 0.1978, 0.9598, 0.7952], ["Be", 0.1753, 0.3442, 0.9284], ["Be", 0.8332, 0.74, 0.8299], ["O", 0.0367, 0.5143, 0.63]]}, "structure_after_r2scan": {"lattice_angstrom": [[9.567, 5.524, 0.0], [-9.567, 5.524, 0.0], [0.0, 0.0, 47.544]], "sites_fractional": [["Ga", 0.0026, 0.4981, 0.59], ["Ga", 0.1607, 0.824, 0.5877], ["Ga", 0.0035, 0.9983, 0.5896], ["Ga", 0.1667, 0.3347, 0.5886], ["Ga", 0.3326, 0.6658, 0.5879], ["Ga", 0.3344, 0.1685, 0.5931], ["Ga", 0.5058, 0.4988, 0.5908], ["Ga", 0.6653, 0.8338, 0.5895], ["Ga", 0.5005, 0.9998, 0.5838], ["Ga", 0.6805, 0.3415, 0.592], ["Ga", 0.8299, 0.6594, 0.589], ["Ga", 0.8318, 0.1588, 0.5945], ["N", 0.1663, 0.6614, 0.5747], ["N", 0.331, 0.9998, 0.578], ["N", 0.1715, 0.1685, 0.5769], ["N", 0.3366, 0.5002, 0.5764], ["N", 0.4993, 0.8333, 0.5749], ["N", 0.5059, 0.3296, 0.5785], ["N", 0.6634, 0.6673, 0.5763], ["N", 0.8356, 0.9974, 0.5771], ["N", 0.6694, 0.1651, 0.5773], ["N", 0.8404, 0.4977, 0.5749], ["N", 0.9959, 0.8286, 0.5756], ["N", 0.9954, 0.3267, 0.5776], ["Ga", 0.1658, 0.6649, 0.5347], ["Ga", 0.3318, 0.0008, 0.5354], ["Ga", 0.1675, 0.167, 0.5359], ["Ga", 0.3341, 0.4998, 0.5356], ["Ga", 0.5002, 0.8322, 0.5343], ["Ga", 0.5013, 0.3327, 0.5367], ["Ga", 0.6659, 0.6667, 0.5356], ["Ga", 0.8339, 0.0003, 0.5362], ["Ga", 0.6697, 0.1687, 0.5359], ["Ga", 0.8346, 0.4996, 0.5351], ["Ga", 0.9981, 0.8323, 0.5352], ["Ga", 0.9984, 0.3321, 0.5363], ["N", 0.0, 0.5, 0.5221], ["N", 0.1667, 0.8333, 0.5221], ["N", 0.0, 0.0, 0.5221], ["N", 0.1667, 0.3333, 0.5221], ["N", 0.3333, 0.6667, 0.5221], ["N", 0.3333, 0.1667, 0.5221], ["N", 0.5, 0.5, 0.5221], ["N", 0.6667, 0.8333, 0.5221], ["N", 0.5, 0.0, 0.5221], ["N", 0.6667, 0.3333, 0.5221], ["N", 0.8333, 0.6667, 0.5221], ["N", 0.8333, 0.1667, 0.5221], ["Ga", 0.0, 0.5, 0.4809], ["Ga", 0.1667, 0.8333, 0.4809], ["Ga", 0.0, 0.0, 0.4809], ["Ga", 0.1667, 0.3333, 0.4809], ["Ga", 0.3333, 0.6667, 0.4809], ["Ga", 0.3333, 0.1667, 0.4809], ["Ga", 0.5, 0.5, 0.4809], ["Ga", 0.6667, 0.8333, 0.4809], ["Ga", 0.5, 0.0, 0.4809], ["Ga", 0.6667, 0.3333, 0.4809], ["Ga", 0.8333, 0.6667, 0.4809], ["Ga", 0.8333, 0.1667, 0.4809], ["N", 0.1667, 0.6667, 0.4674], ["N", 0.3333, 1.0, 0.4674], ["N", 0.1667, 0.1667, 0.4674], ["N", 0.3333, 0.5, 0.4674], ["N", 0.5, 0.8333, 0.4674], ["N", 0.5, 0.3333, 0.4674], ["N", 0.6667, 0.6667, 0.4674], ["N", 0.8333, 1.0, 0.4674], ["N", 0.6667, 0.1667, 0.4674], ["N", 0.8333, 0.5, 0.4674], ["N", 0.0, 0.8333, 0.4674], ["N", 1.0, 0.3333, 0.4674], ["Ga", 0.1667, 0.6667, 0.4263], ["Ga", 0.3333, 1.0, 0.4263], ["Ga", 0.1667, 0.1667, 0.4263], ["Ga", 0.3333, 0.5, 0.4263], ["Ga", 0.5, 0.8333, 0.4263], ["Ga", 0.5, 0.3333, 0.4263], ["Ga", 0.6667, 0.6667, 0.4263], ["Ga", 0.8333, 1.0, 0.4263], ["Ga", 0.6667, 0.1667, 0.4263], ["Ga", 0.8333, 0.5, 0.4263], ["Ga", 0.0, 0.8333, 0.4263], ["Ga", 1.0, 0.3333, 0.4263], ["N", 0.0, 0.5, 0.4128], ["N", 0.1667, 0.8333, 0.4128], ["N", 0.0, 0.0, 0.4128], ["N", 0.1667, 0.3333, 0.4128], ["N", 0.3333, 0.6667, 0.4128], ["N", 0.3333, 0.1667, 0.4128], ["N", 0.5, 0.5, 0.4128], ["N", 0.6667, 0.8333, 0.4128], ["N", 0.5, 0.0, 0.4128], ["N", 0.6667, 0.3333, 0.4128], ["N", 0.8333, 0.6667, 0.4128], ["N", 0.8333, 0.1667, 0.4128], ["Ga", 0.0, 0.5, 0.3716], ["Ga", 0.1667, 0.8333, 0.3716], ["Ga", 0.0, 0.0, 0.3716], ["Ga", 0.1667, 0.3333, 0.3716], ["Ga", 0.3333, 0.6667, 0.3716], ["Ga", 0.3333, 0.1667, 0.3716], ["Ga", 0.5, 0.5, 0.3716], ["Ga", 0.6667, 0.8333, 0.3716], ["Ga", 0.5, 0.0, 0.3716], ["Ga", 0.6667, 0.3333, 0.3716], ["Ga", 0.8333, 0.6667, 0.3716], ["Ga", 0.8333, 0.1667, 0.3716], ["N", 0.1667, 0.6667, 0.3582], ["N", 0.3333, 1.0, 0.3582], ["N", 0.1667, 0.1667, 0.3582], ["N", 0.3333, 0.5, 0.3582], ["N", 0.5, 0.8333, 0.3582], ["N", 0.5, 0.3333, 0.3582], ["N", 0.6667, 0.6667, 0.3582], ["N", 0.8333, 1.0, 0.3582], ["N", 0.6667, 0.1667, 0.3582], ["N", 0.8333, 0.5, 0.3582], ["N", 0.0, 0.8333, 0.3582], ["N", 1.0, 0.3333, 0.3582], ["H", 0.3333, 1.0, 0.3367], ["H", 0.1667, 0.1667, 0.3367], ["H", 0.3333, 0.5, 0.3367], ["H", 0.5, 0.8333, 0.3367], ["H", 0.6667, 0.6667, 0.3367], ["H", 0.6667, 0.1667, 0.3367], ["H", 0.8333, 0.5, 0.3367], ["H", 0.0, 0.8333, 0.3367], ["H", 1.0, 0.3333, 0.3367], ["Ga", 0.0017, 0.5041, 0.9991], ["Ga", 0.1656, 0.8399, 0.0015], ["Ga", 0.9963, 0.0029, 0.0015], ["Ga", 0.1667, 0.3337, 0.9999], ["Ga", 0.3325, 0.6687, 0.0004], ["Ga", 0.3321, 0.1696, 0.9998], ["Ga", 0.5006, 0.5022, 0.0007], ["Ga", 0.6614, 0.8352, 0.9995], ["Ga", 0.4987, 0.0014, 0.0016], ["Ga", 0.6718, 0.3386, 0.0002], ["Ga", 0.8339, 0.6668, 0.0002], ["Ga", 0.832, 0.1695, 0.0019], ["N", 0.1675, 0.6728, 0.0133], ["N", 0.3329, 0.0036, 0.0136], ["N", 0.1664, 0.1679, 0.0146], ["N", 0.3333, 0.5005, 0.0134], ["N", 0.4977, 0.8342, 0.0145], ["N", 0.5006, 0.3342, 0.0129], ["N", 0.6681, 0.6714, 0.0128], ["N", 0.8285, 0.9996, 0.0138], ["N", 0.6666, 0.1704, 0.014], ["N", 0.8376, 0.5039, 0.0144], ["N", 0.9969, 0.8357, 0.0141], ["N", 0.9994, 0.3372, 0.0133], ["Ga", 0.1667, 0.6673, 0.0545], ["Ga", 0.3332, 0.0007, 0.0548], ["Ga", 0.167, 0.1672, 0.0549], ["Ga", 0.3331, 0.4996, 0.0545], ["Ga", 0.4997, 0.8331, 0.0549], ["Ga", 0.4999, 0.333, 0.0543], ["Ga", 0.6674, 0.6678, 0.0543], ["Ga", 0.8324, 0.9993, 0.0548], ["Ga", 0.6668, 0.1676, 0.0549], ["Ga", 0.8345, 0.5006, 0.0548], ["Ga", 0.9991, 0.8333, 0.0549], ["Ga", 0.0003, 0.3345, 0.0544], ["N", 0.0, 0.5, 0.0681], ["N", 0.1667, 0.8333, 0.0681], ["N", 0.0, 0.0, 0.0681], ["N", 0.1667, 0.3333, 0.0681], ["N", 0.3333, 0.6667, 0.0681], ["N", 0.3333, 0.1667, 0.0681], ["N", 0.5, 0.5, 0.0681], ["N", 0.6667, 0.8333, 0.0681], ["N", 0.5, 0.0, 0.0681], ["N", 0.6667, 0.3333, 0.0681], ["N", 0.8333, 0.6667, 0.0681], ["N", 0.8333, 0.1667, 0.0681], ["Ga", 0.0, 0.5, 0.1093], ["Ga", 0.1667, 0.8333, 0.1093], ["Ga", 0.0, 0.0, 0.1093], ["Ga", 0.1667, 0.3333, 0.1093], ["Ga", 0.3333, 0.6667, 0.1093], ["Ga", 0.3333, 0.1667, 0.1093], ["Ga", 0.5, 0.5, 0.1093], ["Ga", 0.6667, 0.8333, 0.1093], ["Ga", 0.5, 0.0, 0.1093], ["Ga", 0.6667, 0.3333, 0.1093], ["Ga", 0.8333, 0.6667, 0.1093], ["Ga", 0.8333, 0.1667, 0.1093], ["N", 0.1667, 0.6667, 0.1227], ["N", 0.3333, 1.0, 0.1227], ["N", 0.1667, 0.1667, 0.1227], ["N", 0.3333, 0.5, 0.1227], ["N", 0.5, 0.8333, 0.1227], ["N", 0.5, 0.3333, 0.1227], ["N", 0.6667, 0.6667, 0.1227], ["N", 0.8333, 1.0, 0.1227], ["N", 0.6667, 0.1667, 0.1227], ["N", 0.8333, 0.5, 0.1227], ["N", 0.0, 0.8333, 0.1227], ["N", 1.0, 0.3333, 0.1227], ["Ga", 0.1667, 0.6667, 0.1639], ["Ga", 0.3333, 1.0, 0.1639], ["Ga", 0.1667, 0.1667, 0.1639], ["Ga", 0.3333, 0.5, 0.1639], ["Ga", 0.5, 0.8333, 0.1639], ["Ga", 0.5, 0.3333, 0.1639], ["Ga", 0.6667, 0.6667, 0.1639], ["Ga", 0.8333, 1.0, 0.1639], ["Ga", 0.6667, 0.1667, 0.1639], ["Ga", 0.8333, 0.5, 0.1639], ["Ga", 0.0, 0.8333, 0.1639], ["Ga", 1.0, 0.3333, 0.1639], ["N", 0.0, 0.5, 0.1773], ["N", 0.1667, 0.8333, 0.1773], ["N", 0.0, 0.0, 0.1773], ["N", 0.1667, 0.3333, 0.1773], ["N", 0.3333, 0.6667, 0.1773], ["N", 0.3333, 0.1667, 0.1773], ["N", 0.5, 0.5, 0.1773], ["N", 0.6667, 0.8333, 0.1773], ["N", 0.5, 0.0, 0.1773], ["N", 0.6667, 0.3333, 0.1773], ["N", 0.8333, 0.6667, 0.1773], ["N", 0.8333, 0.1667, 0.1773], ["Ga", 0.0, 0.5, 0.2185], ["Ga", 0.1667, 0.8333, 0.2185], ["Ga", 0.0, 0.0, 0.2185], ["Ga", 0.1667, 0.3333, 0.2185], ["Ga", 0.3333, 0.6667, 0.2185], ["Ga", 0.3333, 0.1667, 0.2185], ["Ga", 0.5, 0.5, 0.2185], ["Ga", 0.6667, 0.8333, 0.2185], ["Ga", 0.5, 0.0, 0.2185], ["Ga", 0.6667, 0.3333, 0.2185], ["Ga", 0.8333, 0.6667, 0.2185], ["Ga", 0.8333, 0.1667, 0.2185], ["N", 0.1667, 0.6667, 0.232], ["N", 0.3333, 1.0, 0.232], ["N", 0.1667, 0.1667, 0.232], ["N", 0.3333, 0.5, 0.232], ["N", 0.5, 0.8333, 0.232], ["N", 0.5, 0.3333, 0.232], ["N", 0.6667, 0.6667, 0.232], ["N", 0.8333, 1.0, 0.232], ["N", 0.6667, 0.1667, 0.232], ["N", 0.8333, 0.5, 0.232], ["N", 0.0, 0.8333, 0.232], ["N", 1.0, 0.3333, 0.232], ["H", 0.3333, 1.0, 0.2534], ["H", 0.1667, 0.1667, 0.2534], ["H", 0.3333, 0.5, 0.2534], ["H", 0.5, 0.8333, 0.2534], ["H", 0.6667, 0.6667, 0.2534], ["H", 0.6667, 0.1667, 0.2534], ["H", 0.8333, 0.5, 0.2534], ["H", 0.0, 0.8333, 0.2534], ["H", 1.0, 0.3333, 0.2534], ["O", 0.9047, 0.537, 0.7719], ["O", 0.4749, 0.7365, 0.8296], ["Be", 0.1454, 0.0187, 0.9573], ["O", 0.3112, 0.6701, 0.8767], ["Nb", 0.3049, 0.2972, 0.873], ["Be", 0.1724, 0.203, 0.7502], ["O", 0.9072, 0.4396, 0.837], ["O", 0.7945, 0.9215, 0.6733], ["O", 0.4765, 0.7646, 0.6725], ["O", 0.401, 0.8961, 0.8006], ["Be", 0.7998, 0.6214, 0.6511], ["Be", 0.8013, 0.6054, 0.89], ["Be", 0.1501, 0.0758, 0.6491], ["O", 0.3615, 0.4858, 0.6795], ["O", 0.847, 0.6507, 0.9614], ["Be", 0.3362, 0.0663, 0.6601], ["O", 0.9447, 0.6895, 0.9088], ["Nb", 0.6102, 0.2509, 0.8899], ["Nb", 0.9963, 0.6291, 0.839], ["Be", 0.22, 0.1269, 0.6986], ["O", 0.9296, 0.7725, 0.6578], ["Nb", 0.5219, 0.0659, 0.8188], ["O", 0.1883, 0.7035, 0.923], ["Be", 0.031, 0.8382, 0.7879], ["Be", 0.0194, 0.079, 0.8497], ["Be", 0.1991, 0.6904, 0.8917], ["O", 0.3816, 0.7553, 0.7264], ["Nb", 0.932, 0.249, 0.7203], ["O", 0.4563, 0.4562, 0.6278], ["O", 0.1745, 0.6879, 0.8173], ["O", 0.0872, 0.2811, 0.7383], ["O", 0.1551, 0.0829, 0.7281], ["Nb", 0.0254, 0.6947, 0.9414], ["Be", 0.766, 0.3112, 0.8311], ["O", 0.753, 0.9946, 0.9095], ["O", 0.823, 0.0605, 0.7198], ["O", 0.4226, 0.9558, 0.8527], ["O", 0.174, 0.9606, 0.6655], ["Be", 0.3543, 0.2384, 0.9348], ["O", 0.4339, 0.2263, 0.8775], ["O", 0.9636, 0.328, 0.683], ["O", 0.8624, 0.0223, 0.8547], ["O", 0.1691, 0.1851, 0.6733], ["Nb", 0.6624, 0.0203, 0.9416], ["O", 0.1201, 0.7175, 0.8684], ["O", 0.0089, 0.2057, 0.9215], ["Nb", 0.553, 0.2004, 0.7059], ["Nb", 0.0402, 0.734, 0.6904], ["Be", 0.04, 0.9271, 0.7336], ["O", 0.0406, 0.9856, 0.6265], ["O", 0.6383, 0.2243, 0.8505], ["O", 0.5879, 0.3041, 0.7393], ["O", 0.8263, 0.1367, 0.9625], ["O", 0.751, 0.7811, 0.8163], ["Nb", 0.2276, 0.1112, 0.8082], ["Be", 0.2069, 0.5858, 0.9411], ["O", 0.1265, 0.1366, 0.7816], ["Be", 0.479, 0.7717, 0.6396], ["O", 0.3353, 0.3234, 0.7558], ["Nb", 0.5475, 0.6314, 0.6897], ["O", 0.1705, 0.3437, 0.6277], ["O", 0.9856, 0.6277, 0.7211], ["O", 0.3883, 0.4812, 0.8778], ["O", 0.6263, 0.7874, 0.7173], ["Be", 0.2587, 0.7694, 0.7375], ["O", 0.3841, 0.174, 0.689], ["O", 0.6659, 0.0141, 0.82], ["O", 0.7584, 0.5737, 0.6215], ["O", 0.5181, 0.0121, 0.9636], ["O", 0.6509, 0.7772, 0.8719], ["Nb", 0.3034, 0.35, 0.6507], ["O", 0.6734, 0.624, 0.6684], ["O", 0.0108, 0.0254, 0.9624], ["O", 0.8316, 0.2579, 0.8846], ["O", 0.0921, 0.013, 0.836], ["O", 0.9919, 0.8168, 0.7575], ["O", 0.5097, 0.3068, 0.9264], ["O", 0.5172, 0.0211, 0.7122], ["O", 0.295, 0.1438, 0.9613], ["O", 0.2605, 0.2631, 0.9154], ["Be", 0.481, 0.7092, 0.947], ["O", 0.8301, 0.1211, 0.6318], ["O", 0.1344, 0.8695, 0.962], ["Be", 0.2384, 0.8149, 0.7904], ["O", 0.6239, 0.8384, 0.9603], ["O", 0.6299, 0.8488, 0.6274], ["O", 0.82, 0.2986, 0.7416], ["O", 0.9639, 0.8538, 0.7052], ["O", 0.2268, 0.849, 0.7126], ["O", 0.0933, 0.2076, 0.8696], ["O", 0.1906, 0.7057, 0.671], ["Be", 0.8932, 0.8628, 0.6776], ["Nb", 0.3369, 0.7663, 0.8416], ["Nb", 0.5043, 0.4761, 0.756], ["O", 0.0421, 0.5452, 0.9608], ["O", 0.3398, 0.6585, 0.9623], ["Nb", 0.6514, 0.4801, 0.9397], ["O", 0.6977, 0.2802, 0.6817], ["O", 0.7097, 0.2596, 0.8006], ["O", 0.739, 0.4344, 0.8995], ["Nb", 0.8767, 0.3862, 0.6549], ["O", 0.4278, 0.1545, 0.8051], ["O", 0.4885, 0.6327, 0.7615], ["Be", 0.5006, 0.7405, 0.7394], ["O", 0.3324, 0.7013, 0.6258], ["O", 0.1731, 0.7289, 0.7632], ["O", 0.2188, 0.4863, 0.9193], ["O", 0.8861, 0.5469, 0.6698], ["Nb", 0.9012, 0.1465, 0.889], ["O", 0.4867, 0.6836, 0.9164], ["O", 0.834, 0.6394, 0.8569], ["Be", 0.6114, 0.6983, 0.8999], ["Be", 0.7612, 0.9743, 0.6446], ["Be", 0.7439, 0.9258, 0.7037], ["Be", 0.0674, 0.8651, 0.6398], ["Nb", 0.7436, 0.3784, 0.7688], ["O", 0.3032, 0.2769, 0.8332], ["O", 0.5552, 0.5132, 0.7175], ["O", 0.1304, 0.7825, 0.6247], ["Nb", 0.3749, 0.852, 0.6882], ["O", 0.7458, 0.3168, 0.6264], ["O", 0.4217, 0.9856, 0.6602], ["O", 0.1335, 0.3038, 0.9629], ["O", 0.7081, 0.3771, 0.9629], ["O", 0.9483, 0.7266, 0.8116], ["Be", 0.3495, 0.5753, 0.899], ["O", 0.6897, 0.6214, 0.9095], ["O", 0.5954, 0.1098, 0.9137], ["Nb", 0.6806, 0.8639, 0.8382], ["O", 0.6359, 0.4688, 0.7805], ["O", 0.3175, 0.1688, 0.6336], ["O", 0.5342, 0.5138, 0.9621], ["Be", 0.0136, 0.6796, 0.7539], ["Be", 0.0012, 0.1615, 0.9528], ["Be", 0.1773, 0.6754, 0.6375], ["O", 0.1873, 0.9251, 0.7958], ["Be", 0.1727, 0.3346, 0.9289], ["Be", 0.8253, 0.7119, 0.8295], ["O", 0.0355, 0.5081, 0.6295]]}, "definitions": "The barrier for holes is the channel's valence edge less the insulator's, and that for electrons is the insulator's conduction edge less the channel's. By our own rule, the glass's valence edge passes over one filled level for every 20 anions, which in oxides usually puts it 0.2 to 0.7 eV under the highest, and with nitrogen can put it further. Its conduction edge passes over up to as many empty levels that are spread over fewer than ten atoms.", "run_times": ["r²SCAN and HSE06 on the channel's crystal (4 atoms): 11 s on 16 vCPUs (Intel Xeon).", "melt, quench and vibrations of the glass with PET-MAD, 6 runs (117 atoms): 2,895 to 3,634 s each on 4 vCPUs (AMD EPYC).", "r²SCAN relaxation of the glass in the DFT code, 6 runs (117 atoms): 125 to 491 s each on 16 vCPUs (AMD EPYC).", "levels of the glass in the DFT code, once with HSE06 and twice with dielectric-dependent PBE0, 6 runs (117 atoms): 231 to 994 s each on 16 vCPUs (AMD EPYC, Intel Xeon).", "melt and quench of the insulator on the channel with PET-MAD, 10 runs (307 atoms): 1,601 to 3,157 s each on 16 vCPUs (AMD EPYC).", "r²SCAN relaxation of the stack in the DFT code, 10 runs (397 atoms): 401 to 808 s each on 16 vCPUs (AMD EPYC)."]}